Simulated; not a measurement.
{"formula": "Fe5Ni", "space_group": "Cmmm", "property": "electric field gradients and quadrupole couplings", "method": {"name": "r²SCAN", "program": "our DFT code", "known_error": "In our tests on 74 crystals, none a known magnet or with a U, 83 quadrupole couplings lay typically 10% from the measured ones, but small ones can be far off, and in four salts with nearly degenerate d orbitals Fe's Mössbauer splittings were mostly 1.6 to 3 times too large."}, "notes": ["The gradients are for atoms at rest. Vzz is the tensor's principal value of largest size. A coupling is the size of eQVzz/h, for the isotope's tabulated quadrupole moment Q (Stone, IAEA, INDC(NDS)-0833, 2021). A site's number counts its element's sites in the structure's order.", "The gradient at Ni is less sure than the known error says. In our repeats of gradients over 0.3 × 10²¹ V/m² that passed our other checks, our DFT code's and VASP's sizes differed by over a quarter at 17 of 48 sites of Ni and 12 of 44 of Ir, against 4% of all others.", "The gradients are those of the magnetic state, whose order, uneven filling of the orbitals or slight distortion can give a site a gradient or an asymmetry that the structure's symmetry forbids. Where it makes a site's atoms differ, the largest is given. An NQR line leaves out the hyperfine field of that order, which would split it.", "The remaining notes are on the crystal's structure and ground state.", "r²SCAN puts the magnetic metals Cr, Fe and Co too low in energy beside many of their compounds, so one that has been made can seem unstable, most of all where that element is among its competing phases.", "r²SCAN can give a metal moments that are too large, or that the real one lacks, and can choose the wrong order."], "caution": "Some of these results are doubtful; see the notes after them.", "values": {"sites": {"Fe1": {"Vzz_1e21_V_per_m2": 3.92, "asymmetry": 0.87}, "Fe2": {"Vzz_1e21_V_per_m2": -1.56, "asymmetry": 0.46}, "Fe3": {"Vzz_1e21_V_per_m2": -2.45, "asymmetry": 0.78}, "Ni": {"Vzz_1e21_V_per_m2": 0.46, "asymmetry": 0.89, "Vzz_axis": "along a", "isotope": "61Ni", "quadrupole_coupling_size_MHz": 1.8, "highest_NQR_line_MHz": 1.01}}}, "structure": {"cell": {"a": 2.873, "b": 12.098, "c": 4.013}, "sites": [["Fe", "2a", 0, 0, 0], ["Fe", "4i", 0, 0.3334, 0], ["Fe", "4j", 0, 0.1662, 0.5], ["Ni", "2c", 0.5, 0, 0.5]], "relaxed_in": "r²SCAN", "starting_structure": "a calculated one from the Alexandria database"}, "ground_state": {"method": "r²SCAN", "program": "our DFT code", "energy_above_hull_meV_per_atom": 8, "magnetic_order": "ferromagnetic"}, "notes_on_the_results": {"notes": ["At Ni, a coarser mesh of k-points changes the gradient by 8%.", "By Löwdin's projections, Ni's d orbitals hold 8.74 electrons, and dxy + dx²−y² − (dxz + dyz)/2 − dz² is −0.06, with z along the axis of Vzz. These counts move charge from anions to cations, so they compare only between sites with like neighbours, and to about 0.03 electron. A positive imbalance makes Vzz more positive, but uneven p orbitals, which aren't counted, often outweigh it.", "At Fe1, Fe2 and Fe3, a coarser mesh of k-points may change the gradient by up to a quarter, or by 0.04 × 10²¹ V/m² where it is small.", "Where the asymmetry is near 1, Vzz's sign and axis say little."]}, "run_times": {"this_property": ["Our DFT code, r²SCAN single point with electric field gradients, 2 runs (6 atoms, spin-polarised): 45 s (2,880 k-points) and 92 s (6,120 k-points) on 16 vCPUs (AMD EPYC).", "Our DFT code, r²SCAN single point (6 atoms, 1,296 k-points, spin-polarised): 76 s on 4 vCPUs (AMD EPYC).", "Together these used 42 vCPU-minutes."]}}